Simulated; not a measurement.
{"material": "amorphous Hf₅₈Sr₄₂ oxide", "nominal_atomic_percent": {"Hf": 22.48, "O": 61.24, "Sr": 16.28}, "how_its_cells_were_made": "The learned potential PET-MAD-S 1.6 cooled 6 melts of about 98 atoms (starting temperature 4400 to 4500 K) at 97 to 99 K/ps, with its pressure corrected to DFT's, to 45% of their starting temperature, and then to 300 K in a few ps. VASP, in r²SCAN+rVV10 without spin, then relaxed each glass's atoms and volume at 0 K. Springs kept the hot anions from pairing. So fast a quench leaves more disorder than a real glass has, and the composition may really crystallise or unmix.", "cells": 6, "density": {"method": "The volume that VASP's r²SCAN+rVV10 gave after the learned potential's quench.", "known_error": "It was 4% from the measured density (root mean square) in 45 oxide glasses and dense films.", "g_per_cm3": 7.14}, "thermal_conductivity": {"method": "Calculated by the harmonic theory of Allen and Feldman, in r²SCAN+rVV10 without spin, by our plane-wave PAW DFT code. That relaxed each cell's atoms again at its volume, to 0.003 eV/Å, and found its force constants by perturbation theory, at 500 eV and Γ. They were interpolated to 4×4×4 wavevectors, with the long-ranged forces of the Born charges. A mode's diffusivity sums its couplings to the others by the heat flux, and we gave that sum's delta function a Gaussian's standard deviation of 0.94 to 0.98 meV, which is four spacings of the lower half of the modes. The modes have Bose–Einstein statistics, and the structure is frozen at every temperature. Anharmonicity, the long free paths of sound waves, any electrons' heat and a film's interfaces are left out.", "known_error": "It usually reads low, and it failed its check on films. For about 55 bulk oxide glasses at room temperature, it gave a median 0.8 of the measured value, and 0.65 to 1.1 for eight in ten. About a quarter of those were measured as diffusivities, which we multiplied by our own heat capacities. For 19 oxide and nitride films the median was 0.8 too, but that range was 0.5 to 1.6, and it predicted the changes between one laboratory's films no better than assuming none. In–Zn and In–Ga–Zn oxides read 0.45 to 0.75, and no oxide of Hf or Zr could be checked. Other temperatures are nearly unchecked, and the cold values can be much lower still, as Si₃N₄'s was at 100 K.", "numerical_tests": "In tests on three to fourteen oxide cells each, other k-points, a higher cutoff or HSE06 moved the value at 300 K by under 2%. Twice the atoms moved Al₂O₃'s by 2%, and SiO₂'s by −1 ± 8%. VASP's force constants, with our own sum, agreed within 3% in two cells.", "cautions": ["Some of these results are doubtful; see the notes after them."], "at_300_k_w_per_m_k": 0.665, "its_standard_error_over_the_cells": 0.01, "by_cell_at_300_k_w_per_m_k": {"1": 0.663, "2": 0.637, "3": 0.695, "4": 0.691, "5": 0.65, "6": 0.652}, "thermal_diffusivity_at_300_k_mm2_per_s": 0.3, "by_temperature_w_per_m_k": {"100 K": 0.373, "150 K": 0.487, "200 K": 0.569, "250 K": 0.625, "300 K": 0.665, "400 K": 0.713, "500 K": 0.739, "600 K": 0.754}, "notes_on_the_results": {"cautions": ["In cell 3, the Bragg reflections are near or over our limit for a glass, so there may be some crystalline order.", "In cell 6, some interpolated modes away from Γ are imaginary, and are left out."]}}, "minimum_thermal_conductivity": {"method": "Cahill and Pohl's formula, for comparison, with the speeds of sound from Voigt's averages of VASP's r²SCAN+rVV10 elastic constants. For those a learned potential proposed how the ions follow a strain.", "known_error": "For about 75 oxides and nitrides, the value at 300 K was a median 1.0 times the measured one, and 0.7 to 1.6 for eight in ten. Such cells' Young's moduli average about a fifth under the measured ones, so the speeds are probably a tenth low.", "longitudinal_and_transverse_speeds_km_per_s": [4.28, 2.22], "at_300_k_w_per_m_k": 0.74, "at_high_temperature_w_per_m_k": 0.8}, "thermodynamics": {"method": "Our harmonic sums over the same r²SCAN+rVV10 modes of our DFT code, at constant volume.", "known_error": "They weren't checked against measurements. They leave out anharmonicity, expansion, the glass transition and the configurational entropy.", "heat_capacity_j_per_g_k": {"100 K": 0.147, "150 K": 0.209, "200 K": 0.254, "250 K": 0.287, "300 K": 0.31, "400 K": 0.339, "500 K": 0.355, "600 K": 0.364}, "vibrational_entropy_at_300_k_j_per_k_and_mole_of_atoms": 23.3, "zero_point_energy_mev_per_atom": 59.5}, "vibrations": {"method": "Our sums over the same harmonic r²SCAN+rVV10 modes and Allen–Feldman diffusivities of our DFT code, with the cells pooled. A participation ratio is 1 where all atoms share a mode's energy equally.", "known_error": "They weren't checked against measurements. In four cells of various glasses, VASP's wavenumbers agreed within about 5 cm⁻¹ (root mean square). So small a cell describes the lowest band poorly, and overstates a localised mode's participation ratio.", "columns": ["per cent of the modes", "their mean diffusivity in mm²/s", "per cent of the conductivity at 300 K", "their mean participation ratio at Γ", "per cent of the infrared intensity at Γ, by the Born charges of every cell"], "by_wavenumber_per_cm": {"0 to 50": [2.8, 0.697, 8.1, 0.23, 0.2], "50 to 100": [10.7, 0.428, 18.9, 0.27, 1.2], "100 to 150": [12.8, 0.35, 18.2, 0.29, 2.4], "150 to 200": [10.5, 0.284, 11.7, 0.32, 3.9], "200 to 250": [7.9, 0.19, 5.7, 0.33, 4.6], "250 to 300": [7.0, 0.211, 5.3, 0.3, 13.6], "300 to 350": [7.0, 0.27, 6.5, 0.28, 18.0], "350 to 400": [6.9, 0.278, 6.2, 0.29, 12.5], "400 to 450": [6.8, 0.262, 5.3, 0.27, 10.1], "450 to 500": [6.0, 0.247, 4.1, 0.25, 8.5], "500 to 550": [5.8, 0.24, 3.5, 0.24, 9.8], "550 to 600": [5.1, 0.25, 2.9, 0.23, 7.5], "600 to 650": [3.1, 0.236, 1.5, 0.2, 3.6], "650 to 700": [2.7, 0.215, 1.1, 0.19, 1.7], "700 to 750": [2.9, 0.149, 0.7, 0.16, 1.4], "750 to 800": [1.7, 0.063, 0.2, 0.08, 0.8], "800 to 850": [0.3, 0.024, 0.0, 0.04, 0.3]}}, "dielectric_response": {"method": "Perturbation theory in r²SCAN+rVV10 by our DFT code, on a shifted 2×2×2 mesh, with the ions' part from the harmonic modes at Γ. One soft mode can dominate that part in a cell, so these are medians over every cell.", "known_error": "These weren't themselves checked against measurements. In 356 oxide cells both constants were a median 2% above those of a method in VASP, whose static constant erred by about 25% against measured oxides. That one was 1.6 to 1.8 times too high for five of nine films with much La or Zr, and only 0.4 to 0.6 of the four highest measured constants, those of Nb₂O₅, SrTa₂O₆, LaLuO₃ and a bismuth borate.", "electronic_dielectric_constant": 3.68, "static_dielectric_constant": 15.2, "mean_born_charges_e": {"Hf": 4.55, "O": -2.34, "Sr": 2.53}}, "run_times": ["r²SCAN+rVV10 relaxation, perturbation theory with a field and Allen–Feldman sums in our DFT code, 6 runs (98 to 101 atoms): 837 to 896 s each on 16 vCPUs (AMD EPYC)."]}